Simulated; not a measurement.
{"formula": "ReIn2H5", "space_group": "I4mm", "property": "spin–orbit splittings at the band edges", "method": {"name": "r²SCAN with spin–orbit coupling", "program": "dft", "known_error": "In our tests on 11 semiconductors with no atom heavier than tellurium, r²SCAN's split-off energies were typically 5% under the measured ones (in Carrier and Wei, arXiv:cond-mat/0403409), while its gaps are usually too narrow, and its spin splittings have had only one test against measurement (Sakano et al., arXiv:1205.3005)."}, "notes": ["The bands, and so the gap, were made self-consistent with spin–orbit coupling, with no atom moved.", "Coordinates of k are in the reciprocal axes of the conventional cell.", "The remaining notes are on the crystal's structure and ground state.", "The gap in r²SCAN+rVV10 is typically 20 to 30% too narrow, by our tests."], "structure": {"cell": {"a": 5.148, "c": 8.077}, "sites": [["Re", "2a", 0, 0, 0], ["In", "4b", 0, 0.5, 0.0861], ["H", "2a", 0, 0, 0.2066], ["H", "8c", 0.1899, 0.1899, 0.879]], "relaxed_in": "r²SCAN+rVV10", "starting_structure": "a calculated one from the Alexandria database"}, "values": {"r²SCAN_gap_without_the_coupling_eV": 1.3, "r²SCAN_gap_with_the_coupling_eV": 1.3, "valence_top_at": "near k = (0.42, 0, 0)", "conduction_bottom_at": "Γ", "valence_spin_splitting_meV": 36, "conduction_spin_splitting_meV": 0, "conduction_spin_splitting_coefficient_α_eV_Å": 0.18}, "ground_state": {"method": "r²SCAN+rVV10", "program": "dft", "energy_above_hull_meV_per_atom": 45, "magnetic_order": "none"}, "notes_on_the_results": {"notes": ["Without the coupling, neither edge is a threefold level that lies clear of the other bands, so no split-off energy is given.", "Spins at the valence edge: the band's two branches lie 36 meV apart. The edge is a valley away from the k-points at which time reversal makes them meet, so it has no linear coefficient. Of such points the band comes nearest to the edge at the zone-boundary point k = (0.5, 0, 0.5), 116 meV lower, near which its branches part by 2αk, with α of 0.50 eV Å along [0 1 0], 0.16 along [3 0 −2], and next to nothing at right angles to both.", "Spins at the conduction edge: the band's two branches lie within 1 meV of each other. Near Γ they part by 2αk, with a linear coefficient α of 0.18 eV Å across [0 0 1] and next to nothing along it. The spins circle round the point at right angles to k, in Rashba's pattern. Their component along any one axis makes up at most 50% of their squared length, with each direction of k weighted by its splitting squared. Rashba's pattern makes up 100% of the spins' squared length, with the same weights."]}, "run_times": {"this_property": ["r²SCAN single point, 2 runs (8 atoms): 5 s (5×5×5 k-mesh) and 8 s (7×7×7 k-mesh) on 4 vCPUs (Intel Xeon).", "r²SCAN single point with band energies, 3 runs (8 atoms, 5×5×5 k-mesh): from 5 s (bands at 11 k-points) to 7 s (bands at 60 k-points) on 4 vCPUs (Intel Xeon), summing to 18 s.", "r²SCAN+SOC single point with band energies (8 atoms, 5×5×5 k-mesh, with a search for the band edges over many further k-points): 6 s on 16 vCPUs (Intel Xeon).", "Together these used 3.7 vCPU-minutes."]}}